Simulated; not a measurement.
{"material": "amorphous Al₆₈B₁₇Ca₁₅ oxide", "family": "silicate glasses and oxynitrides", "design": {"base": "Al", "second": "Ca", "second_percent": 15, "third": "B", "third_percent": 17, "fourth": null, "fourth_percent": 0, "nitrogen": 0}, "nominal_atomic_percent": {"Al": 28.04, "B": 7.01, "Ca": 6.19, "O": 58.76}, "method": "One cell of this glass, which learned potentials quenched from the melt and DFT then relaxed. One cell's values scatter about the glass's. Springs kept the hot anions from pairing. So fast a quench leaves more disorder than a real glass has, and the composition may really crystallise or unmix. VASP then calculated the cells in r²SCAN+rVV10 at one k-point, without spin. A cell counts as relaxed if no force is over 0.15 eV/Å. A learned potential proposes how the ions follow a strain or a field, and directions in which it slides are pinned. That can leave one cell's modulus a fifth too high. The moduli are Voigt's averages, an upper bound. Neighbours are counted within 1.32 times the cation's usual distance to its three nearest anions, and their means are over the cations. The mean bond length averages each kind of bond's median. The formation energy is from the elements' crystals and molecules, whose runs had their own cutoff and k-meshes, with no correction. The electrons' responses are plain r²SCAN's. The spectrum is of independent electrons on a finer mesh, with the empty bands raised by HSE06's shift. Tauc's line is fitted where α is 30,000 to 200,000 per cm, and no gap is given where it ends well below the cells' lowest transitions. The index is at 633 nm, from ε∞ in a finite field, with that spectrum's dispersion.", "check_against_measurements": {"summary": "Against measurements on dense films and bulk glasses of oxides and oxynitrides, this method's mean error, and its root-mean-square error in a change, were: density 1% low and 5% (45 cases); Young's modulus 18% low and 21% (29 cases); index 1% high and 3% (34 cases); dielectric constant κ 3% low and 37% (76 cases); Tauc gap 13% low and 23% (31 cases, and 1 with no value). Over amorphous materials of all sorts, they were 1% high and 2% for 50 bond lengths, and 1% high and 13% for 53 coordination numbers. No formation energy or thermal conductivity was compared.", "properties": {"density": {"bar": "met", "least_change_taken_as_resolved": "12%"}, "Young's modulus": {"bar": "missed, with an error in a change of 21% (23% among films), against a bar of 11% and 64% for predicting no change", "least_change_taken_as_resolved": "26%"}, "refractive index": {"bar": "missed, with an error in a change of 4.1% among films, against a bar of 3.5% and 19% for predicting no change", "least_change_taken_as_resolved": "7%"}, "dielectric constant κ": {"bar": "missed, with an error in a change of 37% (45% among films), against a bar of 15% and 90% for predicting no change", "least_change_taken_as_resolved": "45%"}, "Tauc gap": {"bar": "missed, with an error in a change of 23%, against a bar of 9% and 39% for predicting no change", "least_change_taken_as_resolved": "26%"}, "mean bond length": {"bar": "missed, with an error in a change of 2.7% among films, against a bar of 2% and 22% for predicting no change", "least_change_taken_as_resolved": "4%"}, "mean coordination number": {"bar": "missed, with an error in a change of 13% (15% among films), against a bar of 10% and 69% for predicting no change", "least_change_taken_as_resolved": "17%"}}}, "atoms_in_the_cell": {"Al": 29, "B": 7, "Ca": 7, "O": 61}, "density_g_per_cm3": 2.772, "youngs_modulus_gpa": 95.517, "mean_coordination": 4.395, "mean_bond_length_angstrom": 1.866, "formation_energy_ev_per_atom": -3.144, "bulk_modulus_gpa": 83.76, "shear_modulus_gpa": 36.459, "failures": [], "structure_from_the_learned_potential": {"cubic_cell_side_angstrom": 10.818, "positions_angstrom": {"Al": [[10.332, 0.828, 3.533], [6.04, 0.932, 7.702], [8.856, 8.191, 3.458], [8.278, 10.189, 1.413], [9.759, 5.694, 2.073], [2.367, 4.121, 2.061], [6.884, 1.792, 10.417], [7.545, 3.843, 6.928], [4.081, 5.981, 0.942], [0.834, 4.764, 10.785], [9.355, 0.972, 6.688], [2.506, 3.368, 5.293], [4.953, 4.824, 3.882], [9.494, 3.033, 8.822], [3.284, 5.087, 8.952], [4.855, 3.712, 6.897], [2.981, 0.536, 6.678], [1.75, 3.051, 8.086], [1.47, 9.486, 10.48], [2.441, 6.773, 6.594], [3.215, 9.148, 4.709], [2.482, 6.694, 4.066], [6.034, 5.776, 9.12], [10.043, 7.828, 0.295], [5.109, 2.589, 1.986], [0.823, 9.267, 2.787], [6.915, 4.639, 1.087], [7.882, 8.407, 9.355], [8.839, 5.412, 9.626]], "B": [[3.976, 9.023, 0.994], [0.697, 0.892, 8.692], [0.298, 3.668, 3.481], [7.442, 5.934, 4.838], [7.687, 9.954, 7.699], [5.683, 10.811, 1.35], [1.357, 8.18, 8.635]], "Ca": [[4.661, 8.703, 8.138], [5.763, 8.093, 3.085], [2.041, 1.211, 1.138], [10.294, 5.054, 5.918], [9.538, 2.641, 1.125], [5.268, 1.037, 4.648], [10.815, 9.329, 6.194]], "O": [[0.289, 2.318, 8.877], [6.085, 4.767, 7.655], [1.628, 4.587, 9.19], [3.548, 3.561, 8.047], [8.598, 8.975, 7.729], [2.461, 5.336, 0.766], [1.465, 6.039, 5.317], [7.649, 9.312, 2.837], [9.139, 7.311, 1.985], [4.563, 5.506, 10.081], [7.215, 5.098, 10.238], [3.522, 7.504, 5.365], [6.142, 2.492, 6.58], [3.381, 5.497, 3.12], [5.745, 1.719, 9.186], [4.717, 9.721, 4.154], [8.993, 7.076, 9.796], [8.656, 9.19, 0.022], [5.471, 3.181, 3.559], [3.54, 6.406, 7.858], [7.922, 4.81, 5.476], [0.426, 8.236, 9.63], [1.704, 3.519, 3.686], [2.241, 9.969, 5.89], [2.192, 8.324, 3.421], [6.411, 2.95, 0.872], [9.865, 0.428, 5.152], [8.499, 2.09, 9.931], [5.024, 0.841, 2.145], [3.28, 1.817, 5.504], [0.45, 8.958, 1.114], [8.909, 2.588, 7.1], [1.115, 7.622, 7.412], [8.795, 4.696, 8.03], [1.078, 0.186, 2.97], [10.811, 6.142, 0.716], [8.305, 6.985, 4.624], [6.382, 7.46, 9.006], [5.537, 5.425, 1.841], [3.499, 2.921, 1.54], [10.298, 2.617, 3.493], [0.905, 3.411, 1.2], [9.991, 4.218, 10.157], [7.659, 0.264, 6.887], [10.576, 0.257, 7.777], [6.683, 9.965, 8.639], [6.143, 6.043, 4.387], [6.88, 0.347, 0.74], [2.054, 1.215, 7.999], [5.277, 9.528, 1.125], [10.383, 8.835, 3.95], [1.232, 3.591, 6.479], [4.667, 0.052, 7.019], [10.67, 4.976, 3.42], [9.333, 0.572, 2.087], [2.955, 9.844, 0.667], [2.501, 8.866, 8.985], [3.963, 7.693, 1.222], [8.468, 4.568, 1.82], [4.026, 4.379, 5.447], [0.97, 0.291, 9.994]]}}, "structure_relaxed_by_dft": {"cubic_cell_side_angstrom": 10.82, "positions_angstrom": {"Al": [[10.333, 0.839, 3.535], [6.044, 0.938, 7.706], [8.86, 8.189, 3.459], [8.28, 10.191, 1.408], [9.763, 5.703, 2.062], [2.369, 4.128, 2.063], [6.881, 1.789, 10.426], [7.554, 3.845, 6.935], [4.085, 5.98, 0.941], [0.833, 4.763, 10.785], [9.356, 0.974, 6.693], [2.505, 3.355, 5.287], [4.946, 4.824, 3.893], [9.497, 3.035, 8.825], [3.28, 5.088, 8.962], [4.856, 3.722, 6.902], [2.99, 0.53, 6.675], [1.749, 3.052, 8.081], [1.466, 9.494, 10.496], [2.443, 6.782, 6.591], [3.224, 9.149, 4.706], [2.474, 6.696, 4.053], [6.037, 5.777, 9.124], [10.044, 7.836, 0.288], [5.106, 2.59, 1.986], [0.822, 9.273, 2.792], [6.917, 4.639, 1.087], [7.887, 8.408, 9.361], [8.847, 5.412, 9.638]], "B": [[3.967, 9.02, 1.005], [0.703, 0.895, 8.695], [0.304, 3.673, 3.466], [7.445, 5.922, 4.838], [7.696, 9.955, 7.704], [5.682, 10.808, 1.35], [1.357, 8.183, 8.647]], "Ca": [[4.67, 8.715, 8.175], [5.77, 8.079, 3.087], [2.063, 1.213, 1.145], [10.302, 5.06, 5.91], [9.539, 2.637, 1.121], [5.279, 1.034, 4.646], [0.003, 9.341, 6.2]], "O": [[0.291, 2.324, 8.877], [6.092, 4.774, 7.657], [1.622, 4.584, 9.19], [3.549, 3.561, 8.052], [8.604, 8.966, 7.722], [2.461, 5.336, 0.757], [1.451, 6.065, 5.315], [7.65, 9.309, 2.831], [9.148, 7.324, 1.976], [4.568, 5.503, 10.084], [7.219, 5.102, 10.244], [3.524, 7.501, 5.352], [6.141, 2.496, 6.596], [3.381, 5.496, 3.118], [5.731, 1.705, 9.202], [4.72, 9.725, 4.138], [9.003, 7.078, 9.789], [8.66, 9.197, 0.016], [5.458, 3.179, 3.561], [3.536, 6.404, 7.861], [7.933, 4.797, 5.474], [0.414, 8.26, 9.632], [1.711, 3.52, 3.684], [2.247, 9.964, 5.892], [2.194, 8.334, 3.417], [6.412, 2.95, 0.878], [9.866, 0.44, 5.154], [8.491, 2.09, 9.929], [5.013, 0.842, 2.132], [3.28, 1.805, 5.495], [0.444, 8.958, 1.121], [8.907, 2.588, 7.108], [1.118, 7.632, 7.416], [8.797, 4.698, 8.039], [1.073, 0.189, 2.976], [10.814, 6.148, 0.702], [8.311, 6.976, 4.615], [6.386, 7.462, 9.019], [5.544, 5.435, 1.839], [3.501, 2.931, 1.533], [10.302, 2.623, 3.492], [0.899, 3.42, 1.211], [9.993, 4.211, 10.164], [7.664, 0.272, 6.899], [10.577, 0.257, 7.779], [6.699, 9.968, 8.655], [6.139, 6.032, 4.405], [6.885, 0.347, 0.744], [2.055, 1.215, 7.987], [5.275, 9.524, 1.123], [10.388, 8.834, 3.955], [1.229, 3.585, 6.468], [4.674, 0.045, 7.022], [10.685, 4.986, 3.401], [9.33, 0.573, 2.093], [2.944, 9.848, 0.692], [2.509, 8.862, 9.011], [3.955, 7.687, 1.225], [8.474, 4.575, 1.813], [4.017, 4.373, 5.451], [0.98, 0.3, 10.001]]}}, "run_times": ["melt and quench on the learned potential PET-MAD-S 1.6 (with VASP's single points, to correct its pressure), 6 runs (97 to 104 atoms): 6,217 to 15,962 s each on 4 vCPUs (AMD EPYC).", "r²SCAN+rVV10 relaxation in VASP, 6 runs (97 to 104 atoms): 236 to 1,252 s each on 16 vCPUs (AMD EPYC).", "r²SCAN response to a field in VASP, 4 runs (97 to 102 atoms): 1,057 to 1,436 s each on 16 vCPUs (AMD EPYC).", "r²SCAN+rVV10 force constants in VASP, 4 runs (97 to 102 atoms): 419 to 794 s each on 16 vCPUs (AMD EPYC, Intel Xeon).", "r²SCAN+rVV10 elastic constants in VASP, 5 runs (97 to 104 atoms): 838 to 1,171 s each on 16 vCPUs (AMD EPYC).", "HSE06 levels in VASP, 4 runs (97 to 102 atoms): 102 to 184 s each on 16 vCPUs (AMD EPYC).", "r²SCAN optical spectrum in VASP, 4 runs (97 to 102 atoms): 313 to 749 s each on 16 vCPUs (AMD EPYC, Intel Xeon).", "r²SCAN+rVV10 elastic constants in VASP, with no result: 692 s on 16 vCPUs (AMD EPYC)."]}